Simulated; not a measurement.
{"formula": "ZrTiIn2", "space_group": "P4/mmm", "property": "plasma frequency and Fermi velocity", "method": {"name": "r²SCAN", "program": "The DFT code and BoltzTraP2 26.3.1", "known_error": "In our tests on 28 metals, its plasma frequencies missed the measured ones by 13% in the median and were mostly too high, most of all in the magnets Fe and FeSn, at 1.7 and 2.6 times the measured."}, "notes": ["BoltzTraP2 interpolated the bands from 540 irreducible k-points. The sums over the Fermi surface are at 300 K, without spin–orbit coupling, averaged over magnetic domains. The plasma frequency is Drude's, unscreened. All electrons are taken to have one mean free path λ, which isn't calculated. Correlations that make electrons heavier are left out.", "These are the figures of the magnetic order that is given, and can change much with that order.", "The remaining notes are on the crystal's structure and ground state.", "r²SCAN can give a metal moments that are too large, or that the real one lacks, and can choose the wrong order."], "caution": "The crystal's structure or ground state is in some doubt; see the notes after the results.", "values": {"plasma_frequency_eV": 3.18, "rms_fermi_velocity_1e5_m_per_s": 3.61, "resistivity_times_mean_free_path_1e-16_ohm_m2": 19.4, "lowest_plasma_frequency_eV": 3.15, "highest_plasma_frequency_eV": 3.19, "resistivity_times_mean_free_path_along_best_axis_1e-16_ohm_m2": 18.9, "resistivity_times_mean_free_path_along_worst_axis_1e-16_ohm_m2": 20.7}, "structure": {"cell": {"a": 4.329, "c": 4.41}, "sites": [["Zr", "1a", 0, 0, 0], ["Ti", "1c", 0.5, 0.5, 0], ["In", "2e", 0, 0.5, 0.5]], "relaxed_in": "r²SCAN", "starting_structure": "a calculated one from the Alexandria database"}, "ground_state": {"method": "r²SCAN", "program": "dft", "energy_above_hull_meV_per_atom": 0, "magnetic_order": "antiferromagnetic"}, "notes_on_the_results": {"notes": ["The plasma frequency is 3.19 eV in the ab plane and 3.15 along c, with a root mean square of 3.18. On their own k-mesh, these sums have 0.61 states per eV and atom at the Fermi level.", "The resistivity times λ is 18.9 × 10⁻¹⁶ Ω m² in the ab plane and 20.7 along c, with a harmonic mean of 19.4.", "The remaining notes are on the crystal's structure and ground state.", "In its magnetic order, a distortion strains the crystal by up to 0.2%, which is averaged out in the structure that is given."]}, "run_times": {"this_property": ["r²SCAN single point with band energies, 5 runs (8 atoms, 512 k-points, spin-polarised): from 13 s (bands at 84 k-points) to 24 s (bands at 320 k-points) on 16 vCPUs (AMD EPYC), summing to 1.7 min.", "BoltzTraP2, band interpolation and Boltzmann transport, 3 runs (8 atoms, 12 bands): from 4 s (84 irreducible k-points) to 5 s (540 irreducible k-points) on 4 vCPUs (AMD EPYC), summing to 13 s.", "Together these used 28 vCPU-minutes."]}}